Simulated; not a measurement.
{"formula": "InSiTe3", "space_group": "P-31m", "property": "point defect", "of": {"defect": "N on Te's site"}, "method": {"name": "r²SCAN+rVV10 supercell at one k-point, searched from several starting structures in PBEsol, corrected for its size, and set against HSE06's band edges", "program": "VASP 6.6.1, with our DFT code for the band edges and the permittivity, and pydefect 0.10.1 for the correction", "known_error": "Twenty-four acceptors' levels were 0.26 eV from measured ones on average, and mostly too deep; formation energies were 0.5 eV off for Schottky and Frenkel pairs, nearly all in halides, and a like calculation of neutral oxygen vacancies was 0.8 eV off."}, "notes": ["Charges from +1 to −1 were calculated, in a supercell of 50 atoms whose images lie 10.1 Å apart. There, at one mean-value k-point, away from Γ, VASP relaxed eight defect structures with PBEsol, and then, with r²SCAN+rVV10, the best at each charge that the defect held. A relaxation stops, often at its first step in the second functional, once it is predicted to gain under 4 meV more in the first or 8 meV in the second, and that gain is counted. One that runs out of steps may have up to 50 meV left. The size correction (after Kumagai and Oba) uses a static permittivity of 9 to 21 by axis.", "N₂ is taken as no richer than at 1000 K and 1 bar, and all else is at 0 K.", "Only the nearest neighbours are listed, so longer bonds may be left out.", "The remaining notes are on the crystal's structure and ground state.", "Without spin–orbit coupling, a narrow gap in r²SCAN+rVV10 of a compound of Sb, Te, Hg or Tl can be too wide as well as too narrow.", "With spin–orbit coupling a gap in r²SCAN+rVV10 is usually too narrow, so it needn't be nearer the real one than the gap without."], "caution": "Some of these results are doubtful; see the notes after them.", "structure": {"cell": {"a": 7.076, "c": 7.212}, "sites": [["In", "2c", "1/3", "2/3", 0], ["Si", "2e", 0, 0, 0.1602], ["Te", "6k", 0.3389, 0, 0.2627]], "relaxed_in": "r²SCAN+rVV10", "starting_structure": "a calculated one from the Materials Project"}, "values": {"host_band_gap_eV": 0.95, "stable_charges": [0, -1], "transition_levels": [{"charges": "0/-1", "above_valence_band_eV": 0.02, "below_conduction_band_eV": 0.93, "kind": "shallow acceptor"}], "formation_energy_with_fermi_level_at_valence_band_top_eV": {"0": 4.1, "-1": 4.12}, "formation_energy_with_fermi_level_in_mid_gap_eV": 3.64, "growth_for_these_energies": {"favours_the_defect": "most", "chemical_potentials_from_elements_at_0_K_eV": {"N": -2.04, "Te": -0.01}, "in_equilibrium_with": ["solid In₂Te₃ from our own calculations", "solid In₂Te₅ from the Materials Project", "solid Si₃N₄ from the Materials Project"]}}, "ground_state": {"method": "r²SCAN+rVV10", "program": "our DFT code", "energy_above_hull_meV_per_atom": 0, "magnetic_order": "none"}, "notes_on_the_results": {"notes": ["Aligned by the mean electrostatic potential, HSE06's valence-band top lies 0.20 eV below r²SCAN+rVV10's, and its conduction-band bottom 0.11 eV above r²SCAN+rVV10's, whose gap is 0.64 eV with the supercell's settings. These values leave out spin–orbit coupling, which narrows the ground state's gap by 0.10 eV. Unless it is said below, a deep level stays put while those edges move, so its depth changes by that edge's shift.", "The level (0/−1) is shallow: no deeper state of its hole was found by a search that began in PBEsol, and a hydrogen-like model with a calculated band mass of 0.42 free-electron masses binds it by roughly 0.022 eV.", "At a charge of −1, it has 1 Si at 1.70 Å and 2 In at 2.23 Å, where Te had 1 Si at 2.51 Å and 2 In at 3.01 Å, and lies 0.8 Å off the site.", "With the Fermi level at the valence-band top, the formation energy is 5.86 eV at a charge of +1. By these runs that charge is never stable, and in a larger cell the defect may not keep it."]}, "run_times": {"this_property": ["Our DFT code, r²SCAN single point, 2 runs (10 atoms): 5 s (4×4×4 k-mesh) and 7 s (150 k-points) on 4 vCPUs (AMD EPYC).", "Our DFT code, r²SCAN single point with band energies (10 atoms, 81 k-points, bands at 66 k-points): 5 s on 16 vCPUs (AMD EPYC).", "Our DFT code, r²SCAN single point with band energies, 4 runs (10 atoms): from 6 s (4×4×4 k-mesh, bands at 4 k-points) to 8 s (81 k-points, bands at 33 k-points) on 4 vCPUs (AMD EPYC), summing to 29 s.", "Our DFT code, HSE06 single point with band energies (10 atoms, 4×4×4 k-mesh, bands at 3 k-points): 86 s on 16 vCPUs (AMD EPYC).", "Our DFT code, r²SCAN DFPT Γ-point phonons, permittivity and Born charges with their ground state (10 atoms, 81 k-points, 192-point k-mesh for the density and further k-points of its own for the field's response): 76 s on 16 vCPUs (AMD EPYC).", "pydefect, finite-size charge corrections, 7 runs: 2 to 3 s each on 4 vCPUs (AMD EPYC), summing to 20 s.", "Its runs, timed or not, include those on the perfect crystal, and any on an element, but not those behind its hull of competing phases."]}}